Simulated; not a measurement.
{"formula": "LiAgCaBr4", "space_group": "Imma", "property": "orbital make-up of the electronic states", "method": {"name": "r²SCAN+rVV10, with Löwdin's projections of the states", "program": "our DFT code", "known_error": "In our tests on 61 crystals, our DFT code and VASP agreed within 0.05 eV on a centre and 1 point on a share nine times in ten, but another choice of orbitals often changes a share by 10 to 60% of itself, and typically moves a centre by 0.1 eV, or by 0.3 for an early metal's d and 0.7 for a metal's p."}, "notes": ["Our DFT code projects the states on free atoms' orbitals, made orthogonal by Löwdin's method, and our own script averages over energy, so counts and shares are approximate.", "A shell's centre is the mean energy of the middle 80% of its filled states, over all its element's atoms, and its marks are the means around their 10% and 90% points. Its count includes its share of the bonds, so a formally empty shell has one too.", "Energies are from the valence-band top, and states are counted down to −12 eV, or −17 for Br 4p. A shell may have gaps between its marks, so its centre is a mean and needn't be a level. Weight in a distant band can pull a mark far out, and the centre too.", "The shares of the highest filled and the lowest empty state are means over any states that are degenerate with them. Those within 0.3 eV can differ, since a flatter band nearby can outweigh that state.", "The empty d shell of Ca is projected on for the shares, and not for the counts.", "The d shell of Ca is wide enough to take in part of the neighbours' states, so its weight in the filled states can be too high.", "These states are calculated without spin–orbit coupling, which would split Br 4p.", "The remaining notes are on the crystal's structure and ground state.", "r²SCAN+rVV10 puts Cu's and Ag's filled d levels too high, so such a compound's gap is typically 1 to 2 eV too narrow, and can close."], "caution": "Some of these results are doubtful; see the notes after them.", "structure": {"cell": {"a": 7.974, "b": 8.517, "c": 11.414}, "sites": [["Li", "4c", 0.25, 0.25, 0.25], ["Ag", "4e", 0, 0.25, 0.6616], ["Ca", "4a", 0, 0, 0], ["Br", "8h", 0, 0.0339, 0.2491], ["Br", "8i", 0.2443, 0.25, 0.0026]], "relaxed_in": "r²SCAN+rVV10", "starting_structure": "a calculated one from the Alexandria database"}, "values": {"filled_shells": {"Ag 4d": {"electrons_per_atom": 9.9, "centre_eV": -1.77, "lower_mark_eV": -3.1, "upper_mark_eV": -0.4}, "Br 4p": {"electrons_per_atom": 5.7, "centre_eV": -1.94, "lower_mark_eV": -3.2, "upper_mark_eV": -0.6}}, "shares_within_0.3_eV_of_the_valence_band_top_percent": {"Br 4p": 57, "Ag 4d": 39, "Ca 3d": 1, "the rest": 3}, "shares_within_0.3_eV_of_the_conduction_band_bottom_percent": {"Ca 3d": 6, "Br 4p": 6, "Ag 4d": 1, "the rest": 87}, "shares_of_the_highest_filled_state_percent": {"Br 4p": 63, "Ag 4d": 36, "the rest": 1}, "shares_of_the_lowest_empty_state_percent": {"Ca 3d": 6, "Br 4p": 3, "the rest": 90}}, "ground_state": {"method": "r²SCAN+rVV10", "program": "our DFT code", "energy_above_hull_meV_per_atom": 22, "magnetic_order": "none"}, "notes_on_the_results": {"notes": ["The rest of the states lies in shells that aren't named, such as most elements' outer s, or in no orbital, as between the atoms. At the conduction-band bottom it is so large that the named shells are a poor description. Most metals' empty p shells aren't projected on, so their neighbours' counts and shares take in part of that weight."]}, "run_times": {"this_property": ["Our DFT code, r²SCAN+rVV10 single point with density of states, 2 runs (14 atoms, 4×4×4 k-mesh, 9×9×9 k-mesh for the density of states): 15 to 31 s each on 16 vCPUs.", "Of these, the runs added for the analysis of the shells (methods run: r²SCAN+rVV10) used 8.3 vCPU-minutes.", "Of these, the runs added for the analysis of the band edges (methods run: r²SCAN+rVV10) used 4.0 vCPU-minutes.", "A calculation may also rest on runs that weren't added for it."]}}